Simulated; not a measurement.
{"material": "amorphous Mg₄₃Al₃₀Si₂₇ oxide", "family": "silicate, aluminate and oxynitride glasses", "design": {"Al": 30, "Mg": 43, "Sr": 0, "La": 0, "Y": 0, "Sc": 0, "Ta": 0, "Ti": 0, "nitrogen": 0}, "nominal_atomic_percent": {"Mg": 17.77, "Al": 12.4, "Si": 11.16, "O": 58.68}, "method": "A learned potential (a NEP fitted to r²SCAN) cooled 16 melts of about 403 atoms from 3642 K at 7 K/ps in LAMMPS. Anions were kept from pairing in the melts, and any percentage of N in the name is of the anions. The densities and neighbours are the potential's, at 300 K, over the 16 that stayed amorphous. The mean coordination counts the anions around a cation, which lie within 2.4 Å of Al, 2.7 Å of Mg and 2.1 Å of Si. The neighbours are counted in the same way. The rest are means over small cells, which the potential quenched faster. r²SCAN in the DFT code relaxed the atoms without spin, in a cell whose volume the potential had set, and HSE06 was run on the result. A gap lies between a cell's highest filled and lowest empty levels at Γ, so tail and defect states count. The formation energy is from the elements' crystals and O₂ and N₂ molecules, with no correction. The quench is many orders of magnitude faster than any real melt's, and the glass has no hydrogen or pores, so a deposited film may be denser or lighter. This composition may crystallise or unmix when it is really melted.", "check_against_measurements": {"summary": "This method's density was compared with 56 measurements on bulk silicate, aluminate and oxynitride glasses, of which 23 were new after the potential's last refit. It was 4% low on average and 11% low at worst, in the only glass with Ta, and a change between two glasses was off by 3.7% (root mean square). Only one glass had Ti, and every one with nitrogen also had Mg, Sr, Sc, Y or La. The number density is the same quantity over the known mean mass, so it has the same errors. No deposited film was compared, and nor was any gap, formation energy or coordination number.", "properties": {"density": {"bar": "met", "least_change_taken_as_resolved": "8%"}, "number density": {"bar": "met", "least_change_taken_as_resolved": "8%"}}}, "density_g_per_cm3": {"mean": 2.74, "standard_error": 0.01}, "atoms_per_nm3": {"mean": 81.759, "standard_error": 0.309}, "mean_coordination": {"mean": 4.427, "standard_error": 0.011}, "formation_energy_ev_per_atom": {"mean": -2.976, "standard_error": 0.006}, "r2scan_gap_ev": {"mean": 4.011, "standard_error": 0.172}, "hse06_gap_ev": {"mean": 5.097, "standard_error": 0.169}, "each_glass_density_g_per_cm3": [2.8, 2.727, 2.734, 2.731, 2.624, 2.739, 2.756, 2.709, 2.767, 2.732, 2.728, 2.755, 2.764, 2.709, 2.797, 2.774], "neighbours": {"Al": {"O": {"number": 4.178, "distance_angstrom": 1.793}}, "Mg": {"O": {"number": 4.868, "distance_angstrom": 2.094}}, "Si": {"O": {"number": 4.001, "distance_angstrom": 1.635}}}, "small_cells": {"asked": 6, "relaxed": 6, "with_hse06": 6, "whose_relaxation_ended_early": 0, "with_crystalline_order": 0}, "run_times": ["a learned potential's quench at 7 K/ps in LAMMPS, 4 melts to a run, 4 runs (399 to 404 atoms): 3,877 to 3,946 s each on 4 vCPUs (AMD EPYC).", "a learned potential's quench of 6 small cells in LAMMPS (80 atoms): 199 s on 4 vCPUs (AMD EPYC).", "r²SCAN relaxation, 6 runs (80 to 82 atoms): 16 to 44 s each on 16 vCPUs (AMD EPYC, Intel Xeon).", "r²SCAN single point, 6 runs (80 to 82 atoms): 5 to 19 s each on 16 vCPUs (AMD EPYC, Intel Xeon).", "HSE06 single point, 6 runs (80 to 82 atoms): 14 to 23 s each on 16 vCPUs (AMD EPYC, Intel Xeon)."]}